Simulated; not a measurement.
{"formula": "ZrNiAu", "space_group": "I4mm", "property": "Mössbauer parameters", "of": {"nucleus": "197Au"}, "method": {"name": "r²SCAN", "program": "dft", "known_error": "Those of linear gold(I) were 11 to 38% too small, and those of square-planar gold(III) up to 1.9 mm/s off, most of all where the measured one is near zero."}, "notes": ["Spin–orbit coupling is left out, which can move the gradients at and beside Au. In our tests it moved some heavy elements' by next to nothing, and Bi's in Bi₂Se₃ by over half.", "The line was fitted to shifts from −1.47 to +2.45 mm/s, so one outside that range may be further off."], "structure": {"cell": {"a": 3.406, "c": 8.557}, "sites": [["Zr", "2a", 0, 0, 0], ["Ni", "2a", 0, 0, 0.3483], ["Au", "2a", 0, 0, 0.6777]], "relaxed_in": "r²SCAN", "starting_structure": "a calculated one, made by putting other elements into a structure from the Materials Project or the Crystallography Open Database and relaxing it with the learned potential PET-OMat"}, "values": {"sites": {"Au": {"isomer_shift_mm_per_s": null, "quadrupole_splitting_mm_per_s": -1.64, "Vzz_1e21_V_per_m2": -15.5, "asymmetry": 0, "Vzz_axis": "along c (along its bonds to Ni and Zr)"}}}, "ground_state": {"method": "r²SCAN", "program": "dft", "energy_above_hull_meV_per_atom": 39, "magnetic_order": "none"}, "notes_on_the_results": {"notes": ["The parameters are for atoms at rest. Velocities are for the γ ray of 77.3 keV. The splitting has the sign of eQVzz, for the ground level's tabulated quadrupole moment Q of +547 mb (Stone, IAEA, INDC(NDS)-0833, 2021).", "At Au the isomer shift comes out as +5.26 mm/s.", "By Löwdin's projections in the DFT code, Au's d orbitals hold 9.54 electrons, and dxy + dx²−y² − (dxz + dyz)/2 − dz² is +0.05, with z along the axis of Vzz. These counts move charge from anions to cations, so they compare only between sites with like neighbours, and to about 0.03 electron. A positive imbalance makes Vzz more positive, but uneven p orbitals, which aren't counted, often outweigh it.", "The isomer shift is against a source in Pt, from the density at the nucleus by a straight line that is fitted to the measured shifts of 12 sites. It misses those by nearly a fifth of their range, so the shift isn't given as a value."]}, "run_times": {"this_property": ["r²SCAN single point with electric field gradients (3 atoms, 21,952 k-points): 2.0 min on 4 vCPUs (Intel Xeon).", "r²SCAN single point with electric field gradients on a coarser k-mesh as a check (3 atoms, 8,000 k-points): 24 s on 4 vCPUs (Intel Xeon).", "r²SCAN single point (3 atoms, 4,608 k-points): 22 s on 4 vCPUs (AMD EPYC).", "Together these used 11 vCPU-minutes."]}}